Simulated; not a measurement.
{"formula": "GaS", "space_group": "R-3m", "property": "quasiparticle band gap", "method": {"name": "G₀W₀ from r²SCAN, without phonons or spin–orbit coupling, but for the values that name the coupling", "program": "dft", "known_error": "In our tests on 44 semiconductors without heavy atoms, none an oxide, G₀W₀ from r²SCAN missed the measured band gap by 0.15 eV on average, and was more often too wide."}, "notes": ["For the gap with spin–orbit coupling, each band edge is moved as the coupling moves it in r²SCAN.", "The DFT code gives the quasiparticle levels, and our own scripts extrapolate them in plane waves and k-points and interpolate them onto a denser mesh of k-points.", "Coordinates of k are in the reciprocal axes of the conventional cell.", "The remaining notes are on the crystal's structure and ground state.", "A real form can lie above another if it is made at high pressure or temperature. DFT can also misrank two forms, as r²SCAN puts rutile above anatase, and hcp Co above bcc."], "values": {"band_gap_eV": 2.87, "gap_type": "indirect", "valence_top_at": "zone-boundary point k = (0, 0, 1.5)", "conduction_bottom_at": "zone-boundary point k = (0, 0.5, 1)", "least_direct_gap_eV": 2.96, "least_direct_gap_at": "zone-boundary point k = (0, 0, 1.5)", "numerical_error_eV": 0.07, "quasiparticle_weight_at_valence_top": 0.78, "quasiparticle_weight_at_conduction_bottom": 0.81, "gap_between_the_same_states_in_r²SCAN_eV": 1.99, "gap_between_the_same_states_with_bare_exchange_eV": 7.6, "band_gap_with_spin_orbit_eV": 2.87, "least_direct_gap_with_spin_orbit_eV": 2.96}, "measured": ["Measured on GaS (3-layer polytype, R-3m): band gap 2.55 eV (film, room-temperature photoluminescence)."], "structure": {"cell": {"a": 3.588, "c": 23.256}, "sites": [["Ga", "6c", 0, 0, 0.0523], ["S", "6c", 0, 0, 0.2351]], "relaxed_in": "r²SCAN+rVV10", "starting_structure": "a calculated one from the Materials Project"}, "ground_state": {"method": "r²SCAN+rVV10", "program": "dft", "energy_above_hull_meV_per_atom": 6, "band_gap_eV": 1.94, "magnetic_order": "none"}, "notes_on_the_results": {"notes": ["G₀W₀ starts from r²SCAN without rVV10, whose gap on this structure is 1.99 eV.", "On 256 k-points, with the screening and the empty bands cut off at 100 eV, G₀W₀'s gap is an unconverged 2.69 eV. Extrapolating the mesh, from 128 and 256 points, changes that by 0.00 eV. Extrapolating the basis, by runs with harder PAW files and cutoffs of up to 260 eV on a coarser mesh, and by a remainder that is fitted to higher cutoffs in small cells, changes it by +0.19 eV. The numerical error is about ±0.07 eV, mostly from the basis.", "Spin–orbit coupling changes r²SCAN's gap by under 0.02 eV.", "The remaining notes are on the crystal's structure and ground state.", "The crystal lies 6 meV per atom above another structure of this formula, a measured one (COD 9008966) in space group P6_3/mmc."]}, "run_times": {"this_property": ["G₀W₀@r²SCAN quasiparticle energies with their ground state, 6 runs (4 atoms): from 7 s (16 k-points, 215 bands, 100 eV screening cutoff) to 28 s (16 k-points, 850 bands, 260 eV screening cutoff) on 4 vCPUs (AMD EPYC), summing to 91 s.", "G₀W₀@r²SCAN quasiparticle energies with their ground state (4 atoms, 256 k-points, 215 bands, 100 eV screening cutoff): 8 s on 16 vCPUs (AMD EPYC).", "r²SCAN+rVV10 single point with band energies (4 atoms, 100 k-points, bands at 31 k-points): 4 s on 4 vCPUs (Intel Xeon 6975P-C).", "r²SCAN single point, 2 runs (4 atoms): 3 s (100 k-points) and 9 s (512 k-points) on 4 vCPUs (Intel Xeon).", "r²SCAN single point with band energies, 2 runs (4 atoms, 100 k-points): 3 s (bands at 25 k-points) and 5 s (bands at 94 k-points) on 4 vCPUs (Intel Xeon).", "r²SCAN+SOC single point with band energies (4 atoms, 100 k-points, with a search for the band edges over many further k-points): 10 s on 4 vCPUs (Intel Xeon Platinum 8375C).", "Together these used 10 vCPU-minutes."]}}